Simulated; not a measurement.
{"formula": "Y3MgCu2", "space_group": "P4/mmm", "property": "plasma frequency and Fermi velocity", "method": {"name": "r²SCAN", "program": "The DFT code and BoltzTraP2 26.3.1", "known_error": "In our tests on 28 metals, its plasma frequencies missed the measured ones by 13% in the median and were mostly too high, most of all in the magnets Fe and FeSn, at 1.7 and 2.6 times the measured."}, "notes": ["BoltzTraP2 interpolated the bands from 140 irreducible k-points. The sums over the Fermi surface are at 300 K, without spin–orbit coupling. The plasma frequency is Drude's, unscreened. All electrons are taken to have one mean free path λ, which isn't calculated. Correlations that make electrons heavier are left out."], "structure": {"cell": {"a": 3.482, "c": 11.475}, "sites": [["Y", "1a", 0, 0, 0], ["Y", "2g", 0, 0, 0.2972], ["Mg", "1d", 0.5, 0.5, 0.5], ["Cu", "2h", 0.5, 0.5, 0.1555]], "relaxed_in": "r²SCAN", "starting_structure": "a calculated one from the Alexandria database"}, "values": {"plasma_frequency_eV": 3.82, "rms_fermi_velocity_1e5_m_per_s": 4.56, "resistivity_times_mean_free_path_1e-16_ohm_m2": 16.3, "lowest_plasma_frequency_eV": 3.16, "highest_plasma_frequency_eV": 4.12, "resistivity_times_mean_free_path_along_best_axis_1e-16_ohm_m2": 14.5, "resistivity_times_mean_free_path_along_worst_axis_1e-16_ohm_m2": 22.0}, "ground_state": {"method": "r²SCAN", "program": "dft", "energy_above_hull_meV_per_atom": 20, "magnetic_order": "none"}, "notes_on_the_results": {"notes": ["The plasma frequency is 4.12 eV in the ab plane and 3.16 along c, with a root mean square of 3.82. On their own k-mesh, these sums have 0.62 states per eV and atom at the Fermi level.", "The resistivity times λ is 14.5 × 10⁻¹⁶ Ω m² in the ab plane and 22.0 along c, with a harmonic mean of 16.3."]}, "run_times": {"this_property": ["r²SCAN single point with band energies, 2 runs (6 atoms, 324 k-points): 13 s (bands at 70 k-points) and 18 s (bands at 140 k-points) on 4 vCPUs (AMD EPYC).", "r²SCAN single point with band energies (6 atoms, 324 k-points, bands at 320 k-points): 9 s on 16 vCPUs (AMD EPYC).", "BoltzTraP2, band interpolation and Boltzmann transport, 2 runs (6 atoms, 5 bands): 5 s (70 irreducible k-points) and 5 s (140 irreducible k-points) on 4 vCPUs (AMD EPYC).", "Together these used 5.1 vCPU-minutes."]}}